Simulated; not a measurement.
{"formula": "TiFe4Ga", "space_group": "F-43m", "property": "relaxed structure and formation energy", "method": {"name": "r²SCAN", "program": "dft", "known_error": "On magnetic metals in our tests, it missed measured formation enthalpies by 0.08 eV per atom and volumes by 2% on average. Its competing phases and elements may have used any of our builds. Put on one zero, their energies agreed within 0.13 meV per atom in nine of ten, but about one magnetic run in fifty ended in another state."}, "notes": ["A learned potential took the relaxation's first steps, and DFT finished it. No distortion of lower symmetry was looked for, except any that an order of spins or orbitals brings, so the crystal may be unstable against one.", "The hull is built from a list of measured and predicted phases of these elements, in the same method. Most of those were relaxed by a learned potential and then loosely by DFT, which in a few left the potential's cell as it was.", "In our tests the cohesive energies of 22 transition metals missed by 0.4 eV per atom on average, and a compound carries its elements' errors in proportion.", "The states at the Fermi level are averaged over about 0.1 eV.", "The formation energy is relative to ω-Ti (lower in r²SCAN than its usual form), ferromagnetic bcc Fe and α-Ga.", "Our list of phases has no other structure of this formula, so none was compared.", "r²SCAN puts the magnetic metals Cr, Fe and Co too low in energy beside many of their compounds, so one that has been made can seem unstable, most of all where that element is among its competing phases. In our tests, the formation energies of CoSb, Co₂P, Zr₂Co, HfCo₂, FeGe, FeSi and Cr₃Si lay about 0.1 to 0.2 eV per atom above measured ones, but those of Pt's alloys with Cr or Fe (CrPt₃, FePt, FePt₃ and Fe₃Pt) lay about as far below.", "r²SCAN can give a metal moments that are too large, or that the real one lacks, and can choose the wrong order."], "structure": {"cell": {"a": 6.741}, "sites": [["Ti", "4a", 0, 0, 0], ["Fe", "16e", 0.6244, 0.6244, 0.6244], ["Ga", "4c", 0.25, 0.25, 0.25]], "relaxed_in": "r²SCAN", "before_relaxation": {"source": "a calculated one from the Alexandria database", "space_group": "F-43m", "cell": {"a": 6.716}, "sites": [["Ti", "4a", 0, 0, 0], ["Fe", "16e", 0.6245, 0.6245, 0.6245], ["Ga", "4c", 0.25, 0.25, 0.25]]}}, "values": {"formation_energy_eV_per_atom": -0.127, "energy_above_hull_meV_per_atom": 76, "cohesive_energy_eV_per_atom": 4.49, "band_gap_eV": 0.0, "states_at_fermi_level_per_eV_per_atom": 0.45, "unenhanced_sommerfeld_coefficient_mJ_per_K2_per_mol_of_atoms": 1.05, "density_g_per_cm3": 7.39, "volume_Å3_per_atom": 12.76, "magnetic_order": "ferrimagnetic", "kind_of_order_is_decided_in_this_method": true, "net_moment_μB_per_formula_unit": 7.2, "dimensions_of_bonding": 3, "is_polar": false, "nearest_neighbours_Å": {"Fe–Fe": 2.37, "Fe–Ga": 2.79, "Ti–Fe": 2.8}, "neighbours": {"Ti": "12 Fe at 2.80 Å and 4 Ga at 2.92 Å", "Fe": "6 Fe (3 at 2.37 and 3 at 2.39 Å), 3 Ga at 2.79 Å and 3 Ti at 2.80 Å [icosahedron]", "Ga": "12 Fe at 2.79 Å and 4 Ti at 2.92 Å"}, "lowest_mixture_of_other_formulas": [{"formula": "Fe5Ga", "space_group": "C2/m", "share_of_atoms": 0.5, "formation_energy_eV_per_atom": -0.09, "structure_is_by_analogy": true}, {"formula": "Ti2Fe3Ga", "space_group": "P6_3/mmc", "share_of_atoms": 0.5, "formation_energy_eV_per_atom": -0.316, "structure_is_by_analogy": true}], "energy_above_that_mixture_meV_per_atom": 76}, "notes_on_the_results": {"notes": ["The relaxed crystal is itself among the listed phases, one from Alexandria."]}, "run_times": {"relaxation_and_ground_state": ["The learned potential PET-OMat, first guess at the structure, which DFT may not use (6 atoms): 11 s on 4 vCPUs (AMD EPYC).", "r²SCAN single point, 3 runs (6 atoms, spin-polarised): from 10 s (5×5×5 k-mesh) to 1.8 min (8×8×8 k-mesh, light settings) on 4 vCPUs (AMD EPYC), summing to 2.4 min.", "r²SCAN relaxation (6 atoms, 8×8×8 k-mesh, spin-polarised, 5 steps): 18 s on 4 vCPUs (AMD EPYC).", "r²SCAN relaxation, 2 runs (spin-polarised): 9 s (6 atoms, 8×8×8 k-mesh, 2 steps) and 22 s (12 atoms, 256 k-points, 6 steps) on 16 vCPUs (AMD EPYC).", "r²SCAN single point, 14 runs: from 6 s (6 atoms, 8×8×8 k-mesh, light settings) to 29 s (6 atoms, 8×8×8 k-mesh, spin-polarised, light settings) on 4 vCPUs (AMD EPYC), summing to 3.8 min.", "r²SCAN single point, 2 runs (12 atoms, 256 k-points, spin-polarised, light settings): 14 to 15 s each on 16 vCPUs (AMD EPYC).", "r²SCAN single point with band energies (6 atoms, 11×11×11 k-mesh, bands at 108 k-points, spin-polarised): 25 s on 4 vCPUs (AMD EPYC).", "Together these used 44 vCPU-minutes."]}}